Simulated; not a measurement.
{"formula": "Ti2GeC", "space_group": "P6_3/mmc", "property": "the elastic constants, and the bulk, shear and Young's moduli", "method": {"name": "small strains, starting from the crystal as relaxed in AM05", "program": "VASP 6.6.1", "run_in": "AM05", "as_run": ["VASP strained the relaxed crystal, in AM05."], "in_general": "The cell is strained slightly along each independent direction, its atoms are relaxed, and the elastic constants are read from the stresses, in the ground state's own method and magnetic order. The moduli are Hill's means for a dense polycrystal at 0 K. They say how a perfect crystal gives at first, and nothing of when it yields or breaks. Our DFT code, VASP or ABINIT gives the forces and stresses, and our own scripts fit the constants to them. Outside our DFT code they also relax the atoms, and they correct VASP's stress for its cutoff."}, "notes": ["VASP strained the relaxed crystal, in AM05."], "values": {"bulk_modulus_in_GPa": 169, "shear_modulus_in_GPa": 117, "Young's_modulus_in_GPa": 286}, "structure": {"cell": {"a": 3.048, "c": 12.881}, "sites": [["Ti", "4f", "1/3", "2/3", 0.5893], ["Ge", "2c", "1/3", "2/3", 0.25], ["C", "2a", 0, 0, 0]], "relaxed_in": "AM05", "starting_structure": "a calculated one from the Materials Project"}, "notes_on_the_results": {"notes": ["Elastic constants in GPa (atoms relaxed under strains of about 2%, x along a and y in the plane of a and b): C₁₁ = 310, C₁₂ = 82.7, C₁₃ = 107, C₃₃ = 312, C₄₄ = 132.", "A polycrystal, by Hill's mean: bulk modulus 169 GPa, shear modulus 117 GPa, Young's modulus 286 GPa, Poisson's ratio 0.22."]}, "run_times": {"this_calculation": ["The learned potential PET-OMat, finite-difference Hessian to precondition DFT's relaxation, 4 runs (8 atoms): 7 to 8 s each on 4 vCPUs (AMD EPYC), summing to 29 s.", "VASP, AM05 relaxation in a fixed cell for the elastic constants, 4 runs (8 atoms, 2,904 k-points): from 3.9 min (2 steps) to 68 min (3 steps) on 16 vCPUs, summing to 1.9 h.", "Together these used 31 vCPU-hours."]}}